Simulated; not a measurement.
{"formula": "Co5Al4Si", "space_group": "P4/mmm", "property": "surface energy and work function", "of": {"face": "(0 0 1)", "terminations": ["Co, with Si at 1.30 Å beneath it as cut", "Al, with Co at 1.42 Å, Al at 2.84 Å, Co at 4.27 Å, Al at 5.71 Å and Co at 7.13 Å beneath it as cut"]}, "method": {"name": "r²SCAN on a slab", "program": "dft", "known_error": "In our r²SCAN tests on four faces of Fe and Ni, work functions were 0.25 to 1.0 eV too low, and Fe's mean surface energy matched measurement; other magnets' are untested."}, "notes": ["The slab was started in the crystal's magnetic order, and no other was tried at the face.", "The surface stress is rough: in our test on one face of a metal, it went from 0.8 to 1.9 N/m with the mesh and the thickness.", "The moments are sizes, for each element's outermost atoms, however deep those lie. Each is within a sphere whose radius is about 0.4 of its atom's shortest bond, so a change in that bond at the face changes the value by that alone.", "The cut breaks 50.8 Co–Al (2.49 Å) and 12.7 Al–Si (2.80 Å) bonds per nm², for the two new faces together.", "The slab's two sides differ, so its energy and stress are their means, and any pair of numbers is in the order of the terminations.", "The slab is bare and stoichiometric. A learned potential (PET-OMat) chose its cut and starting positions, from which r²SCAN relaxed it, with its middle held. A reconstruction may have been missed, and no other thickness was tried.", "The remaining notes are on the crystal's structure and ground state.", "r²SCAN puts the magnetic metals Cr, Fe and Co too low in energy beside many of their compounds, so one that has been made can seem unstable, most of all where that element is among its competing phases.", "r²SCAN can give a metal moments that are too large, or that the real one lacks, and can choose the wrong order."], "caution": "The crystal's structure or ground state is in some doubt; see the notes after the results.", "structure": {"cell": {"a": 2.806, "c": 14.143}, "sites": [["Co", "1a", 0, 0, 0], ["Co", "2g", 0, 0, 0.202], ["Co", "2g", 0, 0, 0.4081], ["Al", "2h", 0.5, 0.5, 0.1015], ["Al", "2h", 0.5, 0.5, 0.3022], ["Si", "1d", 0.5, 0.5, 0.5]], "relaxed_in": "r²SCAN", "starting_structure": "a calculated one from the Alexandria database", "slab": {"atoms": 10, "thickness_A": 14.1, "surface_cell": {"a": 2.81, "b": 2.81, "gamma": 90.0}}}, "values": {"mean_surface_energy_J_per_m2": 2.58, "work_function_eV": [4.38, 3.69], "mean_tensile_surface_stress_averaged_over_directions_N_per_m": 1.5, "outer_atoms_move_out_from_slab_middle_A": [{"Co": -0.09}, {"Al": -0.04}], "moment_within_spheres_of_topmost_atoms_μB": [{"Co": 0.98}, {"Co": 0.74}], "their_moment_within_spheres_in_the_crystal_μB": [{"Co": 0.73}, {"Co": 0.37}]}, "ground_state": {"method": "r²SCAN", "program": "dft", "energy_above_hull_meV_per_atom": 15, "magnetic_order": "ferromagnetic", "kind_of_order_is_decided_in_this_method": false}, "notes_on_the_results": {"notes": ["Another cut of this face gives 2.56 J/m².", "The remaining notes are on the crystal's structure and ground state.", "The magnetic order is undecided, since the lowest states are too close to rank with confidence."]}, "run_times": {"this_property": ["The learned potential PET-OMat, first guess at the structure, which DFT may not use (10 atoms): 9 s on 4 vCPUs (Intel Xeon).", "The learned potential PET-OMat, screening and relaxations of candidate slabs, 3 runs (at most 96 atoms): from 38 s (1 face) to 1.9 min (15 faces) on 16 vCPUs (AMD EPYC), summing to 3.4 min.", "r²SCAN relaxation in a fixed cell, 3 runs (spin-polarised, cell with vacuum): from 15 s (10 atoms, 169 k-points, 5 steps) to 5.3 min (60 atoms, 30 k-points, 5 steps) on 16 vCPUs, summing to 9.3 min.", "r²SCAN relaxation in a fixed cell, 2 runs (20 atoms, 100 k-points, spin-polarised, cell with vacuum, 4 steps): 1.8 min each on 4 vCPUs (Intel Xeon 6975P-C).", "r²SCAN single point (60 atoms, 56 k-points, spin-polarised, cell with vacuum): 10 s on one H100 GPU.", "r²SCAN single point, 4 runs (spin-polarised): from 82 s (20 atoms, 980 k-points) to 3.4 min (10 atoms, 1,848 k-points) on 4 vCPUs (Intel Xeon), summing to 8.0 min.", "r²SCAN single point, 3 runs (spin-polarised): from 30 s (10 atoms, 2,000 k-points) to 86 s (40 atoms, 80 k-points, cell with vacuum) on 16 vCPUs, summing to 2.7 min.", "Together these used 4.9 vCPU-hours and 10 s of an H100.", "These runs were for 4 cuts of its faces together."]}}